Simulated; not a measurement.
{"formula": "Ca2AgZn", "space_group": "P4/mmm", "property": "plasma frequency and Fermi velocity", "method": {"name": "r²SCAN", "program": "The DFT code and BoltzTraP2 26.3.1", "known_error": "In our tests on 28 metals, its plasma frequencies missed the measured ones by 13% in the median and were mostly too high, most of all in the magnets Fe and FeSn, at 1.7 and 2.6 times the measured."}, "notes": ["BoltzTraP2 interpolated the bands from 1255 irreducible k-points. The sums over the Fermi surface are at 300 K, without spin–orbit coupling. The plasma frequency is Drude's, unscreened. All electrons are taken to have one mean free path λ, which isn't calculated. Correlations that make electrons heavier are left out."], "caution": "The crystal's structure or ground state is in some doubt; see the notes after the results.", "structure": {"cell": {"a": 5.195, "c": 3.662}, "sites": [["Ca", "2e", 0, 0.5, 0.5], ["Ag", "1a", 0, 0, 0], ["Zn", "1c", 0.5, 0.5, 0]], "relaxed_in": "r²SCAN", "starting_structure": "a calculated one from the Alexandria database"}, "values": {"plasma_frequency_eV": 6.09, "rms_fermi_velocity_1e5_m_per_s": 7.04, "resistivity_times_mean_free_path_1e-16_ohm_m2": 10.2, "lowest_plasma_frequency_eV": 5.85, "highest_plasma_frequency_eV": 6.21, "resistivity_times_mean_free_path_along_best_axis_1e-16_ohm_m2": 10.0, "resistivity_times_mean_free_path_along_worst_axis_1e-16_ohm_m2": 10.5}, "ground_state": {"method": "r²SCAN", "program": "dft", "energy_above_hull_meV_per_atom": 41, "magnetic_order": "none"}, "notes_on_the_results": {"notes": ["The plasma frequency is 6.21 eV in the ab plane and 5.85 along c, with a root mean square of 6.09. On their own k-mesh, these sums have 0.71 states per eV and atom at the Fermi level.", "The resistivity times λ is 10.0 × 10⁻¹⁶ Ω m² in the ab plane and 10.5 along c, with a harmonic mean of 10.2.", "The remaining notes are on the crystal's structure and ground state.", "Another structure of this formula, one from OQMD in space group Amm2, lies 29 meV per atom below the crystal."]}, "run_times": {"this_property": ["r²SCAN single point with band energies, 6 runs (4 atoms, 432 k-points): from 13 s (bands at 195 k-points) to 26 s (bands at 320 k-points) on 4 vCPUs (Intel Xeon), summing to 1.7 min.", "r²SCAN single point with band energies (4 atoms, 432 k-points, bands at 1,255 k-points): 10 s on 16 vCPUs (Intel Xeon).", "BoltzTraP2, band interpolation and Boltzmann transport, 4 runs (4 atoms, 4 bands): from 10 s (90 irreducible k-points) to 18 s (1,255 irreducible k-points) on 4 vCPUs (Intel Xeon), summing to 53 s.", "Together these used 13 vCPU-minutes."]}}